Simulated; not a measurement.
{"material": "La on AlN(10-10)", "family": "contacts to nitride semiconductors", "design": {"semiconductor": "AlN", "face": "(10-10)", "contact": "La"}, "name": "La on AlN(10-10)", "semiconductor": "AlN", "semiconductor_face": "(10-10)", "contact": "La", "contact_structure": "fcc", "contact_space_group": "Fm-3m", "spin": "none, so any magnetic order is left out", "terminating_element": null, "segregated_element": null, "method": "Periodic cells of alternating semiconductor and contact, each with two interfaces and its own orientation of the contact, which takes the strain. The learned potential PET-MAD chose each cell's endings and arrangement. Our DFT code then relaxed all but the semiconductor's middle in r²SCAN (PAW, 480 eV). A barrier joins r²SCAN's Fermi level to the bulk's HSE06 band edges through the electrostatic potential in that middle, with spin–orbit coupling in the valence edge. It and the interface energy are means of the cell's two interfaces. The interface energy is against the bulk semiconductor and the strained contact, whose strain energy is the learned potential's, at the chemical potentials given, which are in the middle of any range that is left free, and against the pure element for any added atoms. That with no reservoir has each cell at the potentials that favour it least, of those that the two crystals allow. A relaxation has settled once its forces are under 0.12 eV/Å and the next step promises under 0.03 eV, or once they are under 0.35 eV/Å and two steps have gained under 0.03 eV.", "check_against_measurements": {"summary": "This method failed its comparison with measurements on such contacts. Against published electron barriers of 13 contacts on GaN and AlN, it was 1.16 eV off (root mean square), though studies of n-type and p-type layers differ by more than that among themselves. Within one study, the difference between two contacts was 1.00 eV off, which is worse than the 0.42 eV of predicting none. AlGaN₂, BN, most compounds and interface energies are unchecked. That comparison came before the search was made to favour stoichiometric faces, and a rerun of most of its cases was still worse than predicting none. The calculated gaps of GaN and AlN are 3.15 and 5.61 eV, against a measured 3.43 (Liu et al., MRS Proceedings) and 6.02 (Physical Review B 82, 075208, 2010). So these values are this method's, and aren't known to be a real contact's.", "properties": {}}, "notes": ["every interface is clean and at 0 K; the search lets the outer 3 to 4 Å of each crystal mix, which for a reactive metal can take up most or all of the contact, as that may be only 11 Å thick", "the search is short and can miss the lowest arrangement, and the barriers have no image lowering or band bending", "the k-mesh is shifted to leave out the zone's centre, so states at a band's very edge aren't sampled; a negative barrier means that the Fermi level lies in the band, and its size is rough", "VASP supplied the band edges' small steps from the k-mesh to the true extrema, and the spin–orbit shift", "in choosing the cells, any more or less N than a stoichiometric face has was priced at whichever end of the semiconductor's range of chemical potentials favours it least"], "caution": "Some of these results are doubtful; see the notes after them.", "electron_barrier_eV": 2.55, "hole_barrier_eV": 3.06, "hse06_band_gap_eV": 5.61, "interface_energy_J_per_m2": 0.98, "interface_energy_with_no_reservoir_J_per_m2": 0.98, "values_are": "means over the cells", "cells_without_a_result": 0, "barrier_standard_error_eV": 0.27, "barrier_standard_error_is": "from the 0.27 eV by which such a contact's cells usually scatter", "chemical_potentials_against_the_elements_eV": {"Al": -1.63, "N": -1.63, "La": 0.0}, "cells": [{"contact_face": "(111)", "contact_strains_percent": [6.5, -4.0], "area_angstrom2": 61.8, "formula": "Al72La25N72", "electron_barrier_eV": 2.55, "hole_barrier_eV": 3.06, "interface_energy_J_per_m2": 0.98, "rough_electron_barriers_at_the_semiconductors_upper_and_lower_faces_from_the_field_in_its_middle_eV": [2.6, 2.49], "k_mesh": [4, 4, 1], "largest_force_eV_per_angstrom": 0.148, "relaxation_settled": false, "thickest_mixed_layer_angstrom": 2.2, "contact_atoms": 25, "contact_atoms_over_3.6_angstrom_from_the_semiconductors": 9, "structure_from_the_learned_potential": {"lattice_angstrom": [[-6.212, 0.0, 0.0], [-3.106, -9.947, 0.0], [3.648, 3.46, 38.757]], "species": ["La", "La", "La", "La", "La", "Al", "La", "La", "La", "La", "La", "N", "N", "Al", "N", "N", "Al", "Al", "N", "N", "N", "Al", "Al", "N", "Al", "Al", "Al", "Al", "N", "N", "N", "N", "Al", "Al", "N", "N", "N", "N", "Al", "Al", "Al", "Al", "Al", "N", "Al", "N", "Al", "N", "Al", "N", "Al", "N", "Al", "N", "Al", "N", "Al", "N", "Al", "N", "Al", "N", "Al", "N", "Al", "N", "Al", "N", "Al", "N", "Al", "N", "Al", "N", "Al", "N", "Al", "N", "Al", "N", "Al", "N", "Al", "N", "Al", "N", "Al", "N", "Al", "N", "Al", "N", "Al", "N", "Al", "N", "Al", "N", "Al", "N", "Al", "N", "Al", "N", "Al", "N", "Al", "N", "Al", "N", "Al", "N", "Al", "N", "Al", "N", "Al", "N", "Al", "N", "Al", "N", "Al", "Al", "Al", "Al", "N", "N", "N", "N", "Al", "N", "Al", "N", "N", "N", "Al", "Al", "Al", "Al", "N", "Al", "Al", "N", "N", "N", "Al", "Al", "Al", "N", "N", "N", "N", "La", "La", "La", "La", "La", "Al", "La", "La", "La", "La", "La", "La", "La", "La", "La", "La"], "cartesian_positions_angstrom": [[-6.208, -7.756, -16.758], [-3.139, -1.584, -16.827], [-6.286, -3.879, -16.562], [-3.126, -5.451, -16.388], [-3.084, -9.832, -15.79], [-6.351, -9.702, -14.125], [-7.812, -6.291, -13.603], [-4.855, -6.953, -13.383], [-1.717, -2.572, -13.354], [-4.669, -3.102, -13.32], [-9.23, -9.715, -11.973], [-6.229, -2.141, -11.39], [-3.123, -6.947, -11.281], [-3.059, -0.046, -11.252], [-3.109, -1.958, -11.257], [-6.22, -6.81, -11.254], [-6.238, -4.93, -11.161], [-3.119, -5.04, -11.153], [-4.651, -4.371, -10.327], [-4.703, -9.333, -10.323], [-7.649, -9.327, -10.32], [-7.725, -7.451, -10.316], [-4.675, -2.464, -10.305], [-1.593, -4.403, -10.289], [-1.55, -2.499, -10.292], [-4.699, -7.466, -10.277], [-1.55, 0.015, -8.54], [-4.644, 0.024, -8.537], [-4.668, -1.882, -8.54], [-1.549, -1.888, -8.539], [-7.766, -6.87, -8.53], [-4.664, -6.855, -8.521], [-4.663, -4.964, -8.488], [-7.773, -4.98, -8.474], [-3.102, -9.351, -7.646], [-6.216, -4.368, -7.626], [-3.114, -4.367, -7.62], [-6.204, -9.356, -7.616], [-3.108, -2.466, -7.622], [-3.106, -7.459, -7.618], [-6.213, -2.466, -7.615], [-6.215, -7.464, -7.609], [-3.107, -4.96, -5.814], [-3.106, -6.86, -5.84], [-6.211, -4.96, -5.816], [-6.212, -6.857, -5.836], [-3.105, -9.93, -5.829], [-6.212, -1.883, -5.837], [-6.21, -9.936, -5.819], [-3.106, -1.888, -5.839], [-4.659, -7.446, -4.931], [-4.659, -9.345, -4.931], [-7.765, -7.446, -4.931], [-7.765, -9.345, -4.931], [-1.553, -2.472, -4.931], [-1.553, -4.371, -4.931], [-4.659, -2.472, -4.931], [-4.659, -4.371, -4.931], [-1.553, -4.959, -3.138], [-7.765, -6.858, -3.138], [-4.659, -4.959, -3.138], [-4.659, -6.858, -3.138], [-7.765, -9.932, -3.138], [-4.659, -1.885, -3.138], [-4.659, -9.932, -3.138], [-1.553, -1.885, -3.138], [-3.106, -7.446, -2.242], [-3.106, -9.345, -2.242], [-6.212, -7.446, -2.242], [-6.212, -9.345, -2.242], [-6.212, -2.472, -2.242], [-6.212, -4.371, -2.242], [-3.106, -2.472, -2.242], [-3.106, -4.371, -2.242], [-6.212, -4.959, -0.448], [-6.212, -6.858, -0.448], [-3.106, -4.959, -0.448], [-3.106, -6.858, -0.448], [-6.212, -9.932, -0.448], [-3.106, -1.885, -0.448], [-3.106, -9.932, -0.448], [-6.212, -1.885, -0.448], [-7.765, -7.446, 0.448], [-7.765, -9.345, 0.448], [-4.659, -7.446, 0.448], [-4.659, -9.345, 0.448], [-4.659, -2.472, 0.448], [-4.659, -4.371, 0.448], [-1.553, -2.472, 0.448], [-1.553, -4.371, 0.448], [-4.659, -4.959, 2.242], [-4.659, -6.858, 2.242], [-1.553, -4.959, 2.242], [-7.765, -6.858, 2.242], [-4.659, -9.932, 2.242], [-1.553, -1.885, 2.242], [-7.765, -9.932, 2.242], [-4.659, -1.885, 2.242], [-6.212, -7.446, 3.138], [-6.212, -9.345, 3.138], [-3.106, -7.446, 3.138], [-3.106, -9.345, 3.138], [-3.106, -2.472, 3.138], [-3.106, -4.371, 3.138], [-6.212, -2.472, 3.138], [-6.212, -4.371, 3.138], [-3.106, -4.959, 4.931], [-3.106, -6.858, 4.931], [-6.212, -4.959, 4.931], [-6.212, -6.858, 4.931], [-3.106, -9.932, 4.931], [-6.212, -1.885, 4.931], [-6.212, -9.932, 4.931], [-3.106, -1.885, 4.931], [-4.658, -7.447, 5.817], [-4.66, -9.344, 5.836], [-7.767, -7.445, 5.815], [-7.764, -9.344, 5.836], [-1.552, -2.474, 5.824], [-1.555, -4.373, 5.839], [-4.658, -2.47, 5.828], [-4.658, -4.37, 5.834], [-1.553, -0.002, 7.614], [-4.653, 0.003, 7.614], [-4.657, -4.952, 7.614], [-7.77, -4.949, 7.625], [-7.773, -6.85, 7.619], [-1.544, -1.896, 7.623], [-4.661, -6.854, 7.625], [-4.652, -1.888, 7.638], [-6.221, -7.467, 8.47], [-3.101, -9.336, 8.516], [-3.108, -7.442, 8.494], [-6.212, -9.356, 8.531], [-6.205, -4.371, 8.53], [-3.118, -4.369, 8.547], [-3.097, -2.462, 8.54], [-6.201, -2.469, 8.54], [-6.224, -0.008, 10.267], [-6.198, -4.983, 10.279], [-6.255, -6.888, 10.276], [-3.065, 0.008, 10.325], [-3.13, -4.938, 10.329], [-3.009, -1.868, 10.325], [-6.229, -1.871, 10.323], [-3.104, -6.847, 10.339], [-4.697, -7.427, 11.148], [-7.775, -7.518, 11.16], [-1.5, -2.521, 11.201], [-4.644, -9.297, 11.224], [-1.544, -4.433, 11.231], [-7.771, -9.427, 11.3], [-4.691, -4.607, 11.407], [-4.55, -2.25, 12.048], [-6.456, -4.926, 13.308], [-3.375, -9.493, 13.343], [-3.201, -5.772, 13.393], [-6.303, -8.638, 13.676], [-1.863, -2.181, 13.957], [-3.248, -3.94, 16.186], [-3.226, -0.46, 16.261], [-6.49, -2.489, 16.674], [-6.277, -6.272, 16.502], [-3.247, -8.215, 16.605], [-5.412, -8.216, 19.491], [-2.121, -5.977, 18.98], [-5.401, -4.546, 19.649], [-2.351, -2.27, 19.612], [-5.324, -0.277, 19.513]]}, "structure_relaxed_in_r2scan": {"lattice_angstrom": [[-6.212, 0.0, 0.0], [-3.106, -9.947, 0.0], [5.278, 3.604, 39.255]], "species": ["La", "La", "La", "La", "La", "Al", "La", "La", "La", "La", "La", "N", "N", "Al", "N", "N", "Al", "Al", "N", "N", "N", "Al", "Al", "N", "Al", "Al", "Al", "Al", "N", "N", "N", "N", "Al", "Al", "N", "N", "N", "N", "Al", "Al", "Al", "Al", "Al", "N", "Al", "N", "Al", "N", "Al", "N", "Al", "N", "Al", "N", "Al", "N", "Al", "N", "Al", "N", "Al", "N", "Al", "N", "Al", "N", "Al", "N", "Al", "N", "Al", "N", "Al", "N", "Al", "N", "Al", "N", "Al", "N", "Al", "N", "Al", "N", "Al", "N", "Al", "N", "Al", "N", "Al", "N", "Al", "N", "Al", "N", "Al", "N", "Al", "N", "Al", "N", "Al", "N", "Al", "N", "Al", "N", "Al", "N", "Al", "N", "Al", "N", "Al", "N", "Al", "N", "Al", "N", "Al", "N", "Al", "Al", "Al", "Al", "N", "N", "N", "N", "Al", "N", "Al", "N", "N", "N", "Al", "Al", "Al", "Al", "N", "Al", "Al", "N", "N", "N", "Al", "Al", "Al", "N", "N", "N", "N", "La", "La", "La", "La", "La", "Al", "La", "La", "La", "La", "La", "La", "La", "La", "La", "La"], "cartesian_positions_angstrom": [[-6.744, -7.647, -16.721], [-3.736, -1.828, -16.796], [-6.741, -3.966, -16.769], [-3.724, -5.392, -16.585], [-3.521, -9.774, -16.065], [-6.577, -9.745, -14.17], [-8.135, -6.185, -13.882], [-5.093, -7.08, -13.401], [-1.755, -2.461, -13.351], [-4.696, -3.192, -13.24], [-9.232, -9.647, -12.01], [-6.229, -2.114, -11.395], [-3.118, -6.936, -11.276], [-3.078, -0.056, -11.24], [-3.096, -1.958, -11.237], [-6.2, -6.811, -11.217], [-6.286, -4.942, -11.186], [-3.081, -5.029, -11.179], [-4.66, -4.362, -10.362], [-4.711, -9.318, -10.334], [-7.666, -9.329, -10.323], [-7.727, -7.44, -10.338], [-4.681, -2.45, -10.312], [-1.586, -4.393, -10.234], [-1.536, -2.5, -10.292], [-4.679, -7.442, -10.284], [-1.548, 0.023, -8.562], [-4.651, 0.029, -8.55], [-4.667, -1.878, -8.53], [-1.545, -1.878, -8.526], [-7.765, -6.871, -8.519], [-4.656, -6.845, -8.508], [-4.662, -4.952, -8.528], [-7.771, -4.982, -8.472], [-3.104, -9.346, -7.641], [-6.208, -4.366, -7.618], [-3.118, -4.365, -7.614], [-6.203, -9.356, -7.619], [-3.106, -2.464, -7.63], [-3.104, -7.455, -7.624], [-6.213, -2.464, -7.62], [-6.212, -7.462, -7.622], [-3.11, -4.96, -5.824], [-3.105, -6.86, -5.831], [-6.208, -4.962, -5.825], [-6.212, -6.859, -5.831], [-3.106, -9.929, -5.84], [-6.212, -1.883, -5.83], [-6.21, -9.934, -5.832], [-3.106, -1.886, -5.833], [-4.659, -7.446, -4.931], [-4.659, -9.345, -4.931], [-7.765, -7.446, -4.931], [-7.765, -9.345, -4.931], [-1.553, -2.472, -4.931], [-1.553, -4.371, -4.931], [-4.659, -2.472, -4.931], [-4.659, -4.371, -4.931], [-1.553, -4.959, -3.138], [-7.765, -6.858, -3.138], [-4.659, -4.959, -3.138], [-4.659, -6.858, -3.138], [-7.765, -9.932, -3.138], [-4.659, -1.885, -3.138], [-4.659, -9.932, -3.138], [-1.553, -1.885, -3.138], [-3.106, -7.446, -2.242], [-3.106, -9.345, -2.242], [-6.212, -7.446, -2.242], [-6.212, -9.345, -2.242], [-6.212, -2.472, -2.242], [-6.212, -4.371, -2.242], [-3.106, -2.472, -2.242], [-3.106, -4.371, -2.242], [-6.212, -4.959, -0.448], [-6.212, -6.858, -0.448], [-3.106, -4.959, -0.448], [-3.106, -6.858, -0.448], [-6.212, -9.932, -0.448], [-3.106, -1.885, -0.448], [-3.106, -9.932, -0.448], [-6.212, -1.885, -0.448], [-7.765, -7.446, 0.448], [-7.765, -9.345, 0.448], [-4.659, -7.446, 0.448], [-4.659, -9.345, 0.448], [-4.659, -2.472, 0.448], [-4.659, -4.371, 0.448], [-1.553, -2.472, 0.448], [-1.553, -4.371, 0.448], [-4.659, -4.959, 2.242], [-4.659, -6.858, 2.242], [-1.553, -4.959, 2.242], [-7.765, -6.858, 2.242], [-4.659, -9.932, 2.242], [-1.553, -1.885, 2.242], [-7.765, -9.932, 2.242], [-4.659, -1.885, 2.242], [-6.212, -7.446, 3.138], [-6.212, -9.345, 3.138], [-3.106, -7.446, 3.138], [-3.106, -9.345, 3.138], [-3.106, -2.472, 3.138], [-3.106, -4.371, 3.138], [-6.212, -2.472, 3.138], [-6.212, -4.371, 3.138], [-3.106, -4.959, 4.931], [-3.106, -6.858, 4.931], [-6.212, -4.959, 4.931], [-6.212, -6.858, 4.931], [-3.106, -9.932, 4.931], [-6.212, -1.885, 4.931], [-6.212, -9.932, 4.931], [-3.106, -1.885, 4.931], [-4.656, -7.448, 5.824], [-4.659, -9.345, 5.832], [-7.769, -7.446, 5.822], [-7.764, -9.345, 5.83], [-1.552, -2.474, 5.833], [-1.554, -4.373, 5.835], [-4.659, -2.47, 5.839], [-4.658, -4.369, 5.83], [-1.554, -0.003, 7.623], [-4.655, 0.002, 7.622], [-4.657, -4.954, 7.622], [-7.769, -4.949, 7.636], [-7.777, -6.851, 7.61], [-1.546, -1.897, 7.62], [-4.658, -6.856, 7.616], [-4.656, -1.89, 7.638], [-6.223, -7.468, 8.47], [-3.1, -9.331, 8.503], [-3.108, -7.439, 8.519], [-6.214, -9.356, 8.519], [-6.201, -4.366, 8.523], [-3.118, -4.37, 8.544], [-3.1, -2.463, 8.551], [-6.206, -2.466, 8.56], [-6.226, 0.02, 10.28], [-6.192, -4.985, 10.288], [-6.256, -6.879, 10.233], [-3.07, 0.027, 10.342], [-3.13, -4.94, 10.346], [-3.014, -1.859, 10.317], [-6.254, -1.852, 10.327], [-3.108, -6.849, 10.343], [-4.725, -7.412, 11.158], [-7.755, -7.502, 11.184], [-1.526, -2.522, 11.223], [-4.642, -9.283, 11.203], [-1.537, -4.428, 11.22], [-7.776, -9.416, 11.296], [-4.689, -4.611, 11.416], [-4.564, -2.205, 12.013], [-6.525, -4.865, 13.318], [-3.495, -9.535, 13.37], [-3.26, -5.79, 13.43], [-6.369, -8.552, 13.839], [-1.965, -2.204, 14.071], [-2.567, -4.186, 16.623], [-2.596, -0.412, 16.688], [-5.665, -2.394, 16.439], [-5.681, -6.276, 16.8], [-2.614, -8.092, 16.716], [-4.664, -8.074, 19.74], [-1.459, -5.971, 19.63], [-4.574, -4.095, 19.739], [-1.412, -2.326, 19.594], [-4.54, -0.295, 19.486]]}}], "notes_on_the_results": {"notes": ["the relaxation of cell 1 stopped before it had settled, so those values aren't a fully relaxed interface's", "in its cell the two crystals have mixed, so the interface isn't abrupt: the barrier there is that of the mixed layer found, and not of the contact's own crystal and face, and the interface energy includes the heat of that reaction, as far as this thin cell and short search let it go"]}, "run_times": ["structure search with the learned potential PET-MAD (169 atoms): 472 s on 16 vCPUs (Intel Xeon).", "r²SCAN relaxation in our DFT code (169 atoms): 399 s on 16 vCPUs (AMD EPYC).", "r²SCAN single point in our DFT code (169 atoms): 464 s on 16 vCPUs (AMD EPYC)."]}